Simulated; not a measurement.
{"formula": "SrCr(AsO4)2", "space_group": "C2/m", "property": "dielectric response", "method": {"name": "r²SCAN+U (U = 1 eV on Cr) finite displacements for the vibrations and the Born charges, by forces and Berry phases, and HSE06 perturbation theory for the electronic permittivity, at 0 K, in its magnetic order and averaged over that order's domains", "program": "dft", "known_error": "In our tests of this method on magnetic insulators in which HSE06 gave a value, most of them with a U, the electronic permittivity was typically 5% from the measured one (12 crystals, whose mean errors reached 10%), and the static one typically 7% (15, many measured at room temperature, whose mean errors reached 21%)."}, "notes": ["Perturbation theory here doesn't take r²SCAN with spin, so the electronic permittivity is HSE06's, on the same structure.", "The indices and the reflectance, at normal incidence, hold well below the gap and above the vibrations, and the polarisability is by Clausius and Mossotti's relation. A single permittivity is a mean over directions, and the single index and the reflectance follow from the mean electronic permittivity. The principal indices are listed lowest first, and the birefringence is their spread.", "Tensors have x along a and y in the plane of a and b, and a Born tensor is that of the atom at its site's listed position, with a row for each direction of the field. An element's sites are numbered in the structure's order.", "The listed frequencies are harmonic, at Γ and transverse, with each degenerate set given once, and a negative one is imaginary. Stability away from Γ wasn't calculated.", "The remaining notes are on the crystal's structure and ground state.", "r²SCAN+U can choose the wrong magnetic order, or give one to a crystal that really has none."], "caution": "Some of these results are doubtful; see the notes after them.", "structure": {"cell": {"a": 7.956, "b": 5.403, "c": 7.424, "beta": 94.3}, "sites": [["Sr", "2a", 0, 0, 0], ["Cr", "2c", 0, 0, 0.5], ["As", "4i", 0.3734, 0, 0.7107], ["O", "4i", 0.2313, 0, 0.5265], ["O", "4i", 0.3058, 0, 0.9159], ["O", "8j", 0.0057, 0.2426, 0.307]], "relaxed_in": "r²SCAN+U (U = 1 eV on Cr)", "starting_structure": "a calculated one from the Alexandria database"}, "values": {"static_permittivity": null, "electronic_permittivity": 3.77, "ionic_permittivity": null, "refractive_index": 1.94, "principal_refractive_indices": [1.827, 1.92, 2.068], "birefringence": 0.241, "reflectance_below_the_gap": 0.102, "electronic_polarisability_Å3_per_formula_unit": 18.2, "static_permittivity_tensor": null, "electronic_permittivity_tensor": [[4.26, 0, 0.11], [0, 3.69, 0], [0.11, 0, 3.35]], "born_charges_e": [{"site": "Sr", "mean": 2.66, "tensor": [[2.36, 0, 0.21], [0, 2.27, 0], [-0.49, 0, 3.35]]}, {"site": "Cr", "mean": 5.04, "tensor": [[6.53, 0, -1.66], [0, 5.17, 0], [0.97, 0, 3.42]]}, {"site": "As", "mean": 4.23, "tensor": [[4.66, 0, 1.56], [0, 4.64, 0], [-0.35, 0, 3.39]]}, {"site": "O1", "mean": -2.23, "tensor": [[-4.19, 0, -1.46], [0, -1.21, 0], [-0.84, 0, -1.28]]}, {"site": "O2", "mean": -1.73, "tensor": [[-1.72, 0, 0.03], [0, -1.42, 0], [0.49, 0, -2.06]]}, {"site": "O3", "mean": -2.06, "tensor": [[-1.6, -0.98, 0.3], [-0.81, -2.87, 0.9], [0.23, 0.61, -1.72]]}], "infrared_active_frequencies_cm-1": [-4, 102, 148, 164, 226, 251, 288, 307, 338, 354, 362, 456, 490, 557, 734, 751, 831, 886], "permittivity_that_each_adds": null, "other_optical_frequencies_cm-1": [120, 139, 165, 196, 231, 317, 368, 389, 428, 430, 541, 735, 769, 875, 919], "highest_polar_longitudinal_frequency_cm-1": 934}, "ground_state": {"method": "r²SCAN+U", "program": "dft", "energy_above_hull_meV_per_atom": 50, "magnetic_order": "antiferromagnetic"}, "notes_on_the_results": {"notes": ["Those differ slightly, which adds to the error of any difference between the runs, and can by itself fail a check.", "The static permittivity is too unsure to count as a result. A polar vibration, at 4i cm⁻¹, is too near zero to tell whether the crystal would distort, since for such a vibration a real frequency under 25 cm⁻¹ can't be told from an imaginary one. From the electrons and the real vibrations alone, the static permittivity would be 10.1 along b, and from 7.27 to 13.2 in the plane of a and c, with a mean of 10.2. That leaves out a polar vibration that came out imaginary or at zero, so a real crystal's value may be far higher for a field along that vibration's dipole.", "The lowest optical vibration's kinetic energy is 55% Sr and 39% O, and the highest one's 79% O and 21% As.", "By site, the lowest vibration's kinetic energy is 55% Sr and 30% O2.", "Where the gap without exact exchange is narrow or closed, as it is here, HSE06's electronic permittivity can be far off.", "The structure's symmetry forbids piezoelectricity.", "For comparison, the crystal was relaxed again and calculated wholly in PBEsol, with a U of 2.8 eV on Cr. Its volume there is 0.5% smaller. Its gap on the k-mesh is then 0.63 eV. That gives a mean electronic permittivity of 4.77 and no firm static one, with the lowest vibration at 35i cm⁻¹. That relaxation, and any run in PBEsol with phonons or Berry phases, count in this record's times, but not in its values.", "The remaining notes are on the crystal's structure and ground state.", "In our tests on oxides of tetravalent or pentavalent Cr, so narrow a gap in r²SCAN with a U was typically a quarter of HSE06's. So it may be several times too narrow, though the only one that we could set against measurement was too wide."]}, "run_times": {"this_property": ["r²SCAN+U finite-difference Γ-point phonons with their ground state (24 atoms, 128 k-points, spin-polarised): 22 min on 16 vCPUs (AMD EPYC).", "r²SCAN+U single point with Berry-phase polarisation, 37 runs (24 atoms, 160 k-points, spin-polarised): 31 to 97 s each on 16 vCPUs, summing to 48 min.", "HSE06 single point (24 atoms, 36 k-points, spin-polarised): 14 min on 16 vCPUs (AMD EPYC).", "HSE06 DFPT permittivity and Born charges with their ground state (24 atoms, 36 k-points, further k-points of its own for the field's response, spin-polarised): 13 min on 32 vCPUs (AMD EPYC).", "r²SCAN+U finite-difference Γ-point phonons with their ground state (24 atoms, 504 k-points, spin-polarised): 8.2 h on 16 vCPUs (AMD EPYC).", "PBEsol+U single point, 3 runs (24 atoms, spin-polarised): from 9 s (45 k-points) to 21 s (128 k-points) on 16 vCPUs (AMD EPYC), summing to 40 s.", "PBEsol+U single point, 2 runs (24 atoms, 16 k-points, spin-polarised, light settings): 8 to 10 s each on 4 vCPUs (AMD EPYC).", "PBEsol+U search for the lowest filling of the orbitals, 2 runs (24 atoms, 12 k-points, spin-polarised, light settings): 8 to 63 s each on 4 vCPUs (AMD EPYC).", "PBEsol+U relaxation (24 atoms, 72 k-points, spin-polarised, 7 steps): 35 s on 16 vCPUs (AMD EPYC).", "PBEsol+U single point with band energies, 2 runs (24 atoms, 128 k-points, spin-polarised): 23 s (bands at 14 k-points) and 40 s (bands at 232 k-points) on 16 vCPUs (AMD EPYC).", "PBEsol+U DFPT Γ-point phonons, permittivity and Born charges with their ground state (24 atoms, 128 k-points, further k-points of its own for the field's response, spin-polarised): 5.6 min on 16 vCPUs (AMD EPYC).", "PBEsol+U DFPT Γ-point phonons with their ground state (24 atoms, 504 k-points, spin-polarised): 20 min on 16 vCPUs (AMD EPYC).", "Together these used 169 vCPU-hours."]}}